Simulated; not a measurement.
{"formula": "K2LiMgCl5", "space_group": "Cmc2_1", "property": "relaxed structure and formation energy", "method": {"name": "r²SCAN+rVV10", "program": "dft"}, "notes": ["A learned potential took the relaxation's first steps, and DFT finished it. No distortion of lower symmetry was looked for, except any that an order of spins or orbitals brings, so the crystal may be unstable against one.", "The hull is built from a list of measured and predicted phases of these elements, in the same method. Most of those were relaxed by a learned potential and then loosely by DFT, which in a few left the potential's cell as it was.", "A label such as K1 counts that element's sites, in the structure's order.", "The formation energy is relative to bcc K, bcc Li, hcp Mg and Cl₂ molecules.", "Our list of phases has no other structure of this formula, so none was compared.", "The gap of a halide in r²SCAN+rVV10 is typically 25 to 35% too narrow, by our tests."], "values": {"formation_energy_eV_per_atom": -2.237, "energy_above_hull_meV_per_atom": 20, "cohesive_energy_eV_per_atom": 3.55, "band_gap_eV": 5.59, "gap_is_direct": true, "least_direct_gap_eV": 5.59, "density_g_per_cm3": 2.19, "volume_Å3_per_atom": 24.16, "magnetic_order": "none", "dimensions_of_bonding": 3, "is_polar": true, "nearest_neighbours_Å": {"Li–Cl": 2.25, "Mg–Cl": 2.42, "K–Cl": 3.02}, "neighbours": {"K1": "8 Cl (5 at 3.02 to 3.13 and 3 at 3.51 to 3.61 Å)", "K2": "8 Cl at 3.02 to 3.52 Å", "Li": "4 Cl (1 at 2.25, 2 at 2.33 and 1 at 2.46 Å) [LiCl₄, with angles of 96, 101, 114 and 121°]", "Mg": "6 Cl at 2.42 to 2.61 Å [MgCl₆ octahedron, angles 82 to 99°]", "Cl1": "2 Li at 2.33 Å, 1 Mg at 2.50 Å and 2 K at 3.51 and 3.52 Å", "Cl2": "2 Mg at 2.57 Å (99° apart) and 3 K (1 at 3.13 and 2 at 3.17 Å)", "Cl3": "1 Li at 2.46 Å, 2 Mg at 2.61 Å and 3 K (1 at 3.25 and 2 at 3.61 Å)", "Cl4": "1 Mg at 2.42 Å and 4 K (2 at 3.12 and 2 at 3.14 Å)", "Cl5": "1 Li at 2.25 Å and 4 K at 3.02 Å"}, "shortest_distances_of_other_pairs_Å": {"Li–Mg": 3.43, "K–Mg": 3.9, "K–K": 3.9, "Li–Li": 3.9, "Mg–Mg": 3.9, "K–Li": 3.96}, "lowest_mixture_of_other_formulas": [{"formula": "K4MgCl6", "space_group": "R-3c", "share_of_atoms": 0.407, "formation_energy_eV_per_atom": -2.296, "structure_is_from": "Alexandria"}, {"formula": "KMgCl3", "space_group": "Pnma", "share_of_atoms": 0.37, "formation_energy_eV_per_atom": -2.292, "structure_is_from": "Alexandria"}, {"formula": "LiCl", "space_group": "Fm-3m", "share_of_atoms": 0.222, "formation_energy_eV_per_atom": -2.126, "structure_is_from": "the Materials Project"}], "energy_above_that_mixture_meV_per_atom": 20}, "structure": {"cell": {"a": 3.904, "b": 17.589, "c": 12.666}, "sites": [["K", "4a", 0, 0.1056, 0], ["K", "4a", 0, 0.1309, 0.3714], ["Li", "4a", 0, 0.4406, 0.2355], ["Mg", "4a", 0, 0.2097, 0.6591], ["Cl", "4a", 0, 0.0684, 0.6354], ["Cl", "4a", 0, 0.2825, 0.0272], ["Cl", "4a", 0, 0.307, 0.2935], ["Cl", "4a", 0, 0.3466, 0.6801], ["Cl", "4a", 0, 0.5005, 0.3927]], "relaxed_in": "r²SCAN+rVV10", "before_relaxation": {"source": "a calculated one from the Alexandria database", "space_group": "Cmc2_1", "cell": {"a": 3.942, "b": 17.978, "c": 13.339}, "sites": [["K", "4a", 0, 0.1004, 0], ["K", "4a", 0, 0.1322, 0.359], ["Li", "4a", 0, 0.4336, 0.2271], ["Mg", "4a", 0, 0.2117, 0.6447], ["Cl", "4a", 0, 0.0716, 0.6279], ["Cl", "4a", 0, 0.2801, 0.0167], ["Cl", "4a", 0, 0.3034, 0.2723], ["Cl", "4a", 0, 0.3471, 0.6689], ["Cl", "4a", 0, 0.4973, 0.3777]]}}, "notes_on_the_results": {"notes": ["Through its 4 Cl, Li shares edges with 2 Mg, and corners with 2 Li (Li–Cl–Li 114°). Through its 6 Cl, Mg shares edges with 2 Li and 2 Mg. That count leaves out K.", "No moments survive from a start with parallel spins.", "The band gap is direct, at Γ."], "on_the_method": {"known_error": "On compounds with a large volume per atom in our tests, it missed measured formation enthalpies by 0.06 eV per atom and volumes by 1.7% on average. Its competing phases and elements may have used any of our builds. Put on one zero, their energies agreed within 0.13 meV per atom in nine of ten, but about one magnetic run in fifty ended in another state."}}, "run_times": {"relaxation_and_ground_state": ["The learned potential PET-MAD, first guess at the structure, which DFT may not use (18 atoms): 13 s on 4 vCPUs (AMD EPYC).", "r²SCAN+rVV10 single point (18 atoms, 24 k-points, spin-polarised): 21 s on 4 vCPUs (AMD EPYC).", "r²SCAN+rVV10 single point (18 atoms, 120 k-points): 6 s on 16 vCPUs (AMD EPYC).", "r²SCAN+rVV10 relaxation (18 atoms, 24 k-points, 6 steps): 18 s on 16 vCPUs (Intel Xeon).", "r²SCAN+rVV10 single point with band energies (18 atoms, 24 k-points, bands at 48 k-points): 7 s on 16 vCPUs (AMD EPYC).", "r²SCAN+rVV10 single point with band energies (18 atoms, 24 k-points, bands at 4 k-points): 11 s on 4 vCPUs (AMD EPYC).", "Together these used 11 vCPU-minutes."]}}